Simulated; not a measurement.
{"title": "PH₃(g) → PH₂* + H*, at two bonded surface atoms (bare Ga and bare P) on GaAs(110)", "sort": "dissociative adsorption", "process": "epitaxy on GaAs from the vapour, or its doping, pretreatment or contamination", "equation": "PH₃(g) → PH₂* + H*", "surface": "GaAs(110): unreconstructed, and the face of cleavage rather than the usual one of growth. It is clean. The site is two bonded surface atoms (Ga and P), which are bare. In the equation, * marks a group on the surface.", "molecules": ["phosphine"], "series": [{"series": "dissociative adsorption, as the site's atoms change (reaction: PH₃(g) → PH₂* + H*; crystal: GaAs; face: (110); cover of the other sites: none; site: two bonded surface atoms)", "what_changes": "the site's atoms", "here": "at two bonded surface atoms (bare Ga and bare P)"}, {"series": "dissociative adsorption, as the reaction changes (crystal: GaAs; face: (110); cover of the other sites: none; at two bonded surface atoms (bare Ga and bare P))", "what_changes": "the reaction", "here": "PH₃(g) → PH₂* + H*"}], "method": {"slab": "The slab has 5 atomic layers, and was built at the bulk's r²SCAN+rVV10 lattice constants. Its lowest layer is held, as is the underside's ending of H. The top's reconstruction and cover were chosen, and weren't tested against others. For this record DFT relaxed all but the 24 held atoms of the slab's 72 (Ga₃₀As₂₉PH₁₂), in a periodic cell of 11.98 by 11.30 Å at 90° (1.35 nm²) that is 25 Å high.", "dft": "Plane-wave PAW DFT in our DFT code, with a cutoff of 510 eV (around which the plane waves fade out), a 2×2 mesh of k-points shifted from Γ by 0.5 and 0.5 of a step, Gaussian smearing of 0.02 eV and a dipole correction. Each gas is one molecule in a box, at the same cutoff. Structures were converged on r²SCAN+rVV10's own forces, to 0.03 eV/Å unless a doubt says otherwise, by our optimiser, in which a learned potential only chooses the next point. Each energy is then a single point with a search for lower electronic states, magnetic ones included. The values in HSE06-D3(BJ), rev-vdW-DF2, RPBE and ωB97M-V are such single points on r²SCAN+rVV10's structures, and not those methods' own minima or saddles. RPBE has no dispersion term, so can put a state that dispersion binds, as it does a large adsorbed molecule, far too high.", "search": "Paths were searched with the potential PET-MAD (PET-MAD-S 1.6, learned from r²SCAN without spin), with D3(BJ) added. From 2 choices of reacting atoms it relaxed 112 poses with the bonds half made, tried to climb from 16 of them to saddles, and drove the bonds from 10 other starts, and found 20 paths, repeats included. The choices were of these sorts: PH₂ goes to the Ga atom and H to the P atom; PH₂ goes to the P atom and H to the Ga atom. 3 of the lowest paths were then tried in DFT. The record gives one that runs downhill from the gas if there is one, and otherwise the lowest, preferring those without side reactions. Each saddle has a negative curvature in DFT, and was followed down on both sides. A lower path, or another reaction altogether, may exist. Any barrier between the gas and the path's start wasn't searched for in DFT.", "zero_point_terms": "They are harmonic, from the vibrations of 10 atoms at and around the reacting bonds, with all the others held. Each is for r²SCAN+rVV10's own states, and needn't suit a method whose value is between others.", "warnings": "The optimiser's points go through the program's interface for dynamics, which can warn of a trajectory's energy whenever the search jumps to an unrelated structure. A real change of electronic state at a given structure shows against its single point, and is then listed as a doubt."}, "known_errors": ["This sort of step missed our check against measurements. Against 3 measured activation energies of hydrides' and HCl's sticking on Si(001) and Ge(001), with zero-point terms added and the lowest of our mechanisms for each, r²SCAN+rVV10 was off by 0.33 eV on average (98% of their mean size), and too low in each. On the same structures the error was 0.26 eV (77%) in HSE06-D3(BJ), 0.21 eV (62%) in rev-vdW-DF2, 0.19 eV (57%) in RPBE. An apparent activation energy of sticking is only a rough measure of the saddle's energy from the gas.", "In 94 random steps of this kind, a second search with two to four times the tries found a path more than 0.1 eV lower, or one with no barrier, in 6, where barriers averaged 1.0 eV. Six slower ones hadn't ended, and neither search can find a mechanism that wasn't among its routes.", "On our structures, mostly of non-metals, VASP's single points repeated 133 of r²SCAN+rVV10's barriers to 0.008 eV on average (1% of their mean size), and 159 reaction energies to 0.012 eV (1%). A finer k-mesh moved such values by under 0.01 eV on average (under 1%), and by 0.17 eV at most.", "Energies are electronic ones, extrapolated to no smearing, with no zero-point, thermal or entropy terms and no spin–orbit coupling. They hold for this slab and coverage, and the slab's size wasn't varied for this case."], "reacting_bonds": {"site_and_mechanism": "PH₂ goes to the Ga atom and H to the P atom", "bonds_to_form": ["P73–Ga5", "H74–P2"], "bonds_to_break": ["P73–H74"]}, "outcome": "One saddle was found on the path.", "values": [{"quantity": "barrier", "definition": "The energy of the saddle less that of the path's start.", "eV": {"r²SCAN+rVV10": 1.2, "HSE06-D3(BJ)": 1.26, "rev-vdW-DF2": 1.16, "RPBE": 1.15, "ωB97M-V": 1.52}, "agreement": "The slab's 4 methods with dispersion span 0.36 eV, or 30% of r²SCAN+rVV10's value.", "zero_point_term_to_add_eV": {"r²SCAN+rVV10": -0.11}}, {"quantity": "saddle's energy from the gas", "definition": "The energy of the saddle less that of the reactants apart. It's negative where the saddle lies below the gas's level.", "eV": {"r²SCAN+rVV10": 0.36, "HSE06-D3(BJ)": 0.28, "rev-vdW-DF2": 0.48, "RPBE": 0.94, "ωB97M-V": 0.73}, "agreement": "The slab's 4 methods with dispersion agree on the sign, and span 0.45 eV, or 125% of r²SCAN+rVV10's value. RPBE, without dispersion, has the same sign as r²SCAN+rVV10.", "zero_point_term_to_add_eV": {"r²SCAN+rVV10": -0.03}}, {"quantity": "reverse barrier", "definition": "The energy of the saddle less that of the path's end.", "eV": {"r²SCAN+rVV10": 1.26, "HSE06-D3(BJ)": 1.34, "rev-vdW-DF2": 1.24, "RPBE": 1.25, "ωB97M-V": 1.61}, "agreement": "The slab's 4 methods with dispersion span 0.37 eV, or 29% of r²SCAN+rVV10's value.", "zero_point_term_to_add_eV": {"r²SCAN+rVV10": -0.08}}, {"quantity": "adsorption energy", "definition": "The energy of the path's start less that of the reactants apart. It's negative where the gas binds, before it reacts. Only places near the reacting sites were searched.", "eV": {"r²SCAN+rVV10": -0.84, "HSE06-D3(BJ)": -0.97, "rev-vdW-DF2": -0.68, "RPBE": -0.21, "ωB97M-V": -0.8}, "agreement": "The slab's 4 methods with dispersion agree on the sign, and span 0.29 eV, or 35% of r²SCAN+rVV10's value. RPBE, without dispersion, has the same sign as r²SCAN+rVV10.", "zero_point_term_to_add_eV": {"r²SCAN+rVV10": 0.07}}, {"quantity": "reaction energy", "definition": "The energy of the path's end less that of the reactants apart. It's negative where the step releases energy. The product is the minimum in which this path ends, and may not be the lowest.", "eV": {"r²SCAN+rVV10": -0.9, "HSE06-D3(BJ)": -1.05, "rev-vdW-DF2": -0.76, "RPBE": -0.31, "ωB97M-V": -0.88}, "agreement": "The slab's 4 methods with dispersion agree on the sign, and span 0.29 eV, or 32% of r²SCAN+rVV10's value. RPBE, without dispersion, has the same sign as r²SCAN+rVV10.", "zero_point_term_to_add_eV": {"r²SCAN+rVV10": 0.05}}], "rate_constants": {"about": "log₁₀ of rates in s⁻¹ over one saddle at one site, by harmonic transition-state theory. Each takes its method's energies, and r²SCAN+rVV10's quantum vibrations of the atoms that the zero-point terms cover, with those under 50 cm⁻¹ raised to that. The spread is that of the methods with dispersion. It isn't the whole error, since tunnelling, other paths, anharmonic motion and the other atoms' entropy are left out. None is given where a barrier is too low for the theory, or from a molecule that the method binds by under 3kT. They haven't been checked against measurements, and aren't rates of growth or etching.", "tables": [{"of": "From the gas over the saddle. It's for a free site and an ideal gas at 1 Torr, and holds while adsorbed molecules mostly desorb again. None is given where they would mostly fill the site.", "rates": [{"celsius": 400, "log10_per_second": {"r²SCAN+rVV10": -0.3, "HSE06-D3(BJ)": 0.2, "rev-vdW-DF2": -1.3, "RPBE": -4.7, "ωB97M-V": -3.1}, "spread_in_decades": 3.3}, {"celsius": 550, "log10_per_second": {"r²SCAN+rVV10": 0.2, "HSE06-D3(BJ)": 0.7, "rev-vdW-DF2": -0.5, "RPBE": -3.3, "ωB97M-V": -2.0}, "spread_in_decades": 2.7}, {"celsius": 700, "log10_per_second": {"r²SCAN+rVV10": 0.6, "HSE06-D3(BJ)": 1.0, "rev-vdW-DF2": 0.0, "RPBE": -2.4, "ωB97M-V": -1.3}, "spread_in_decades": 2.3}]}, {"of": "From the path's start over the saddle. The molecule can desorb instead, so this doesn't rank gases by how readily they react.", "rates": [{"celsius": 400, "log10_per_second": {"r²SCAN+rVV10": 4.0, "HSE06-D3(BJ)": 3.5, "rev-vdW-DF2": 4.3, "RPBE": null, "ωB97M-V": 1.6}, "spread_in_decades": 2.7}, {"celsius": 550, "log10_per_second": {"r²SCAN+rVV10": 5.5, "HSE06-D3(BJ)": 5.2, "rev-vdW-DF2": 5.8, "RPBE": null, "ωB97M-V": 3.5}, "spread_in_decades": 2.3}, {"celsius": 700, "log10_per_second": {"r²SCAN+rVV10": 6.6, "HSE06-D3(BJ)": 6.3, "rev-vdW-DF2": 6.8, "RPBE": null, "ωB97M-V": 4.9}, "spread_in_decades": 1.9}]}, {"of": "Backwards from the path's end over the saddle.", "rates": [{"celsius": 400, "log10_per_second": {"r²SCAN+rVV10": 3.6, "HSE06-D3(BJ)": 3.0, "rev-vdW-DF2": 3.7, "RPBE": 3.6, "ωB97M-V": 1.0}, "spread_in_decades": 2.7}, {"celsius": 550, "log10_per_second": {"r²SCAN+rVV10": 5.2, "HSE06-D3(BJ)": 4.7, "rev-vdW-DF2": 5.3, "RPBE": 5.3, "ωB97M-V": 3.1}, "spread_in_decades": 2.2}, {"celsius": 700, "log10_per_second": {"r²SCAN+rVV10": 6.3, "HSE06-D3(BJ)": 6.0, "rev-vdW-DF2": 6.4, "RPBE": 6.4, "ωB97M-V": 4.6}, "spread_in_decades": 1.8}]}]}, "states": {"about": "All of these are r²SCAN+rVV10's, unless a key names another method. An atom's number is its place in the cell, and a bonded neighbour is any atom within about 1.3 times the sum of the covalent radii, which at a saddle can be a mere contact. Energies count from the surface before the step, with any arriving gas far away. An imaginary wavenumber is from DFT's curvature along a direction that the optimiser's model gave, so its size is a lower limit. Stiff vibrations are the harmonic ones above 1300 cm⁻¹, of the atoms around the reacting bonds alone. A slab's gap and edges are those of the whole thin slab at its k-points, surface states and underside included, so they aren't the material's own. Those points omit Γ, so they can overstate even the slab's gap, and serve only to compare states. Where a molecule has no bound empty level, its LUMO is a state of its box. The dipole is the whole cell's, and is positive where its positive end is on top.", "in_order": [{"state": "the surface before the step", "is": "a minimum", "bonded_neighbours_Å": {"P2": "Ga5 2.33, Ga4 2.33, Ga14 2.37", "Ga5": "P2 2.33, As17 2.41, As3 2.43"}, "bader_charges_e": {"P2": -0.81, "Ga5": 0.73}, "gap_eV": {"r²SCAN+rVV10": 1.72, "HSE06-D3(BJ)": 2.1}, "band_edges_from_the_vacuum_eV": {"r²SCAN+rVV10": {"highest_filled": -5.49, "lowest_empty": -3.77}, "HSE06-D3(BJ)": {"highest_filled": -5.66, "lowest_empty": -3.56}}, "dipole_e_Å": -0.13}, {"state": "the arriving gas", "is": "a molecule of PH₃", "lengths_Å": {"P73–H74": 1.42}, "stiff_vibrations_per_cm": [2395, 2403, 2405], "bonded_neighbours_Å": {"P73": "H74 1.42, H75 1.42, H76 1.42", "H74": "P73 1.42"}, "bader_charges_e": {"P73": 1.52, "H74": -0.51}, "homo_lumo_gap_eV": {"r²SCAN+rVV10": 6.77, "HSE06-D3(BJ)": 6.92}}, {"state": "the path's start", "is": "a minimum", "energy_eV": -0.84, "lengths_Å": {"P73–Ga5": 2.48, "H74–P2": 3.98, "P73–H74": 1.41}, "stiff_vibrations_per_cm": [2426, 2456, 2468], "bonded_neighbours_Å": {"P2": "Ga4 2.32, Ga14 2.35, Ga5 2.36", "Ga5": "P2 2.36, P73 2.48, As17 2.43, As3 2.47", "P73": "H75 1.41, H74 1.41, H76 1.41, Ga5 2.48", "H74": "P73 1.41"}, "bader_charges_e": {"P2": -0.84, "Ga5": 0.78, "P73": 1.61, "H74": -0.5, "sum over the atoms from the gas": 0.14}, "gap_eV": {"r²SCAN+rVV10": 1.76, "HSE06-D3(BJ)": 2.15}, "dipole_e_Å": 0.3}, {"state": "the saddle", "is": "a saddle", "energy_eV": 0.36, "lengths_Å": {"P73–Ga5": 2.38, "H74–P2": 1.71, "P73–H74": 1.75}, "angles_deg": {"H74–P73–Ga5": 77, "P73–H74–P2": 120}, "imaginary_wavenumber_per_cm": 962, "stiff_vibrations_per_cm": [2361, 2433], "bonded_neighbours_Å": {"P2": "H74 1.71, Ga4 2.33, Ga14 2.36, Ga5 2.42", "Ga5": "P73 2.38, P2 2.42, As17 2.41, As3 2.45", "P73": "H75 1.41, H76 1.42, H74 1.75, Ga5 2.38", "H74": "P2 1.71, P73 1.75"}, "bader_charges_e": {"P2": -0.76, "Ga5": 0.79, "P73": 0.84, "H74": 0.04, "sum over the atoms from the gas": -0.1}, "gap_eV": {"r²SCAN+rVV10": 1.78, "HSE06-D3(BJ)": 2.18}, "dipole_e_Å": 0.06}, {"state": "the path's end", "is": "a minimum", "energy_eV": -0.9, "lengths_Å": {"P73–Ga5": 2.33, "H74–P2": 1.42, "P73–H74": 3.89}, "stiff_vibrations_per_cm": [2359, 2370, 2390], "bonded_neighbours_Å": {"P2": "H74 1.42, Ga4 2.36, Ga14 2.38, Ga5 2.47", "Ga5": "P73 2.33, P2 2.47, As3 2.46, As17 2.48", "P73": "H75 1.42, H76 1.42, Ga5 2.33", "H74": "P2 1.42"}, "bader_charges_e": {"P2": -0.12, "Ga5": 0.79, "P73": 0.71, "H74": -0.48, "sum over the atoms from the gas": -0.77}, "gap_eV": {"r²SCAN+rVV10": 1.76, "HSE06-D3(BJ)": 2.16}, "dipole_e_Å": -0.22}]}, "structures": {"about": "Positions in Å of the reacting groups and the atoms that hold them, with the vacuum along +z. The slab is periodic in its plane, so two bonded atoms may be printed a cell apart. The minima and saddles are r²SCAN+rVV10's.", "the path's start": "P2 3.98 1.17 15.35; As3 7.97 1.15 15.48; Ga4 2.03 2.30 14.80; Ga5 5.93 2.46 15.00; Ga14 3.99 -0.04 13.34; As17 5.99 4.15 13.25; P73 5.84 3.75 17.12; H74 6.10 2.92 18.24; H75 4.65 4.37 17.54; H76 6.76 4.79 17.36", "the saddle": "P2 4.00 1.31 15.16; As3 7.97 1.15 15.48; Ga4 1.96 2.35 14.76; Ga5 6.04 2.61 15.08; Ga14 3.99 -0.14 13.29; As17 6.01 4.19 13.25; P73 5.23 3.04 17.28; H74 4.35 1.60 16.81; H75 4.23 4.02 17.17; H76 6.01 3.58 18.33", "the path's end": "P2 4.01 1.41 15.05; As3 7.99 1.10 15.50; Ga4 1.88 2.38 14.78; Ga5 6.10 2.68 15.36; Ga14 4.00 -0.10 13.20; As17 6.00 4.10 13.33; P73 5.80 3.61 17.47; H74 3.84 0.53 16.14; H75 4.84 4.57 17.04; H76 6.88 4.52 17.34"}, "run_times": ["relaxations with the learned potential PET-MAD and D3(BJ) (72 atoms): 61 s on 8 vCPUs (AMD EPYC).", "search for the step's paths with the learned potential PET-MAD and D3(BJ) (76 atoms): 2,030 s on 16 vCPUs (AMD EPYC).", "r²SCAN+rVV10 relaxation in our DFT code, with the learned potential PET-MAD choosing the steps, 3 runs (72 to 76 atoms): 62 to 91 s each on 16 vCPUs (AMD EPYC, Intel Xeon).", "r²SCAN+rVV10 single point in our DFT code, with a search for lower electronic states, 6 runs (72 to 76 atoms): 108 to 227 s each on 16 vCPUs (AMD EPYC, AMD EPYC 9755).", "r²SCAN+rVV10 relaxation of a molecule in our DFT code, with the learned potential PET-MAD choosing the steps, 2 runs (4 atoms): 12 to 22 s each on 8 vCPUs (AMD EPYC).", "r²SCAN+rVV10 single point of a molecule in our DFT code, with a search for lower electronic states (4 atoms): 16 s on 8 vCPUs (AMD EPYC).", "r²SCAN+rVV10 search for saddles and their ends in our DFT code, with the learned potential PET-MAD choosing the steps (76 atoms): 738 s on 16 vCPUs (AMD EPYC).", "rev-vdW-DF2 single point of a molecule in our DFT code, with a search for lower electronic states (4 atoms): 9 s on 8 vCPUs (AMD EPYC).", "RPBE single point of a molecule in our DFT code, with a search for lower electronic states (4 atoms): 6 s on 8 vCPUs (AMD EPYC).", "HSE06-D3(BJ) single point of a molecule in our DFT code, with a search for lower electronic states (4 atoms): 10 s on 8 vCPUs (AMD EPYC).", "ωB97M-V single point of a molecule in our DFT code, with a search for lower electronic states (4 atoms): 29 s on 8 vCPUs (AMD EPYC).", "rev-vdW-DF2 single point in our DFT code, with a search for lower electronic states (72 atoms): 73 s on 16 vCPUs (AMD EPYC).", "RPBE single point in our DFT code, with a search for lower electronic states (72 atoms): 93 s on 16 vCPUs (Intel Xeon).", "HSE06-D3(BJ) single point in our DFT code, with a search for lower electronic states (72 atoms): 565 s on 16 vCPUs (AMD EPYC).", "ωB97M-V single point in our DFT code, with a search for lower electronic states (72 atoms): 60 s on one H100.", "rev-vdW-DF2 single points on 3 structures in our DFT code, with a search for lower electronic states (76 atoms): 320 s on 16 vCPUs (Intel Xeon).", "RPBE single points on 3 structures in our DFT code, with a search for lower electronic states (76 atoms): 264 s on 16 vCPUs (Intel Xeon).", "HSE06-D3(BJ) single points on 3 structures in our DFT code, with a search for lower electronic states (76 atoms): 5,251 s on 16 vCPUs (Intel Xeon).", "ωB97M-V single points on 3 structures in our DFT code, with a search for lower electronic states (76 atoms): 205 s on one H100.", "r²SCAN+rVV10 force constants by finite differences in our DFT code, 4 runs (72 to 76 atoms): 761 to 1,805 s each on 16 vCPUs (AMD EPYC, Intel Xeon).", "r²SCAN+rVV10 force constants by finite differences in our DFT code (4 atoms): 36 s on 8 vCPUs (AMD EPYC)."]}